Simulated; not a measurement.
{"formula": "Sc6HfZr5", "space_group": "C2/m", "property": "orbital make-up of the electronic states", "method": {"name": "r²SCAN, with Löwdin's projections of the states", "program": "our DFT code", "known_error": "In our tests on 61 crystals, our DFT code and VASP agreed within 0.05 eV on a centre and 1 point on a share nine times in ten, but another choice of orbitals often changes a share by 10 to 60% of itself, and typically moves a centre by 0.1 eV, or by 0.3 for an early metal's d and 0.7 for a metal's p."}, "notes": ["Our DFT code projects the states on free atoms' orbitals, made orthogonal by Löwdin's method, and our own script averages over energy, so counts and shares are approximate.", "A shell's centre is the mean energy of the middle 80% of its filled states, over all its element's atoms, and its marks are the means around their 10% and 90% points. Its count includes its share of the bonds, so a formally empty shell has one too.", "Energies are from the Fermi level, and states are counted down to −17 eV. A shell may have gaps between its marks, so its centre is a mean and needn't be a level. Weight in a distant band can pull a mark far out, and the centre too.", "Densities of states are of both spins, and are converged to about 5%, except beside narrow peaks and in dips. Those at the Fermi level are averaged over about 0.1 eV, so beside a steep edge they take in its tail.", "The rest of the states lies in shells that aren't named, such as most elements' outer s, or in no orbital, as between the atoms. Most metals' empty p shells aren't projected on, so their neighbours' counts and shares take in part of that weight.", "The d shell of Sc is wide enough to take in part of the neighbours' states, so its weight in the filled states and at the Fermi level can be too high.", "These states are calculated without spin–orbit coupling, which would split Hf 5d."], "structure": {"cell": {"a": 5.531, "b": 9.591, "c": 10.866, "beta": 99.87}, "sites": [["Sc", "4i", 0.2494, 0, 0.7514], ["Sc", "8j", 0.2491, 0.1661, 0.2487], ["Hf", "2a", 0, 0, 0], ["Zr", "2d", 0, 0.5, 0.5], ["Zr", "4g", 0, 0.3334, 0], ["Zr", "4h", 0, 0.1668, 0.5]], "relaxed_in": "r²SCAN", "starting_structure": "a calculated one from the Alexandria database"}, "values": {"filled_shells": {"Sc 3d": {"electrons_per_atom": 1.8, "centre_eV": -1.0, "lower_mark_eV": -2.3, "upper_mark_eV": -0.1}, "Hf 5d": {"electrons_per_atom": 3.1, "centre_eV": -1.21, "lower_mark_eV": -2.4, "upper_mark_eV": -0.2}, "Zr 4d": {"electrons_per_atom": 3.2, "centre_eV": -1.19, "lower_mark_eV": -2.4, "upper_mark_eV": -0.2}}, "states_at_the_fermi_level_per_eV_per_atom": 1.53, "mean_states_per_eV_per_atom_in_ranges_from_the_fermi_level": {"−1.5 to 0 eV": 1.27, "−0.3 to 0 eV": 1.57, "0 to 0.3 eV": 1.53, "0 to 1.5 eV": 1.41}, "shares_at_the_fermi_level_percent": {"Sc 3d": 38, "Zr 4d": 38, "Hf 5d": 8, "the rest": 16}, "states_at_the_fermi_level_per_eV_per_atom_of_its_element": {"Sc 3d": 1.17, "Hf 5d": 1.45, "Zr 4d": 1.38}}, "ground_state": {"method": "r²SCAN", "program": "our DFT code", "energy_above_hull_meV_per_atom": 99, "magnetic_order": "none"}, "notes_on_the_results": {"notes": ["Within 1.5 eV of the Fermi level the density of states, per eV and atom and averaged over about 0.1 eV, is highest (1.60) at −0.15 eV. Within 1.5 eV of the Fermi level it is lowest (0.87) at the lower end of that range."]}, "run_times": {"this_property": ["Our DFT code, r²SCAN single point with density of states (12 atoms, 256 k-points, 1,176-point k-mesh for the density of states): 96 s on 16 vCPUs (Intel Xeon)."]}}